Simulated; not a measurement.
{"material": "amorphous SiO₂/largely crystalline HfO₂ with an oxide layer of 75% Ti and 25% Ge", "family": "dipole layers between amorphous silica and largely crystalline hafnia", "design": {"dopant": "Ti", "codopant": "Ge", "share": 25}, "added_cations_1e14_per_cm2": {"Ge": 1.81, "Ti": 5.44}, "method": "Learned potentials made this structure. NEP89 quenched the two films, and PET-MAD relaxed them, and then, with every mass set to 25 u, melted the middle of the stack at 5000 K, held it at 3200 K for 4.5 ps, cooled it to 1400 K in 9 ps and then to 100 K, and relaxed it. r²SCAN at 500 eV (PAW, Γ point, dipole correction) then relaxed it for up to 12 steps, towards 0.12 eV/Å. Atoms tagged 0 stayed where the potentials put them, and those tagged 2 moved as one body. The undoped stacks' and crystalline oxides' values were calculated beforehand in the DFT code, with the same PAW files. A threshold shift is the vacuum step of a blank, which is the same stack with a layer of HfO₂, less this stack's.", "check_against_measurements": "This method missed its check: for six elements, differences between mean shifts were 0.32 V off, where 0.25 was allowed and predicting no change gives 0.44. That supports a large change's direction, and not its size. The other quantities are unchecked. No measured shift was compared for Ge. Measured with Ti alone, in other stacks: about +0.25 V for 1 nm of its oxide (Maeng et al., Applied Physics Letters 96, 082905, 2010).", "limits": "There is no silicon channel, gate metal or fixed charge, and the layer was put at the interface by hand. The potentials have no explicit long-range electrostatics. PET-MAD's energies favour large dipoles more than r²SCAN's do, so it probably exaggerates differences between layers. The slab's free faces can set its gap. The melt's height is fixed by an assumed volume for each oxide, which the added thickness mostly repeats.", "note": "This is one small glass. Its step scatters from glass to glass by 0.6 to 1.2 V, depending on the layer, so only the mean of many is a prediction. A state's shares are as the DFT code divides it among the atoms, and another division would give other shares.", "zero_of_the_shifts": "The blank only adds HfO₂ to HfO₂, which should shift nothing, yet its vacuum step lies 0.26 ± 0.05 V from that of the stack with no layer, for an unknown cause. So the zero of these shifts is unsure by about that much, and those from the blank were mostly more negative than the measured ones. This layer's mean shift is negative from the blank and positive from the stack with no layer, so the calculation doesn't show which way it moves a threshold.", "threshold_shift_of_all_cells_V": {"mean": -0.078, "standard_error": 0.054, "cells": 124, "mean_from_the_stack_with_no_layer": 0.187}, "r2SCAN": {"vacuum_step_hafnia_less_silica_eV": -2.438, "slab_gap_eV": 2.782, "highest_filled_state_shares": {"Si": 0.04, "O": 0.94, "Hf": 0.0, "Ti": 0.01, "Ge": 0.01}, "lowest_empty_state_shares": {"Si": 0.0, "O": 0.19, "Hf": 0.03, "Ti": 0.78, "Ge": 0.0}, "threshold_shift_V": 0.036, "largest_force_left_eV_per_angstrom": 0.083, "dopants": {"Ge": {"effective_coordination_number": 3.87, "oxygen_bond_angstrom": 1.763, "share_of_its_oxygens_on_Si": 0.5, "share_of_its_oxygens_on_Hf": 0.38}, "Ti": {"effective_coordination_number": 4.31, "oxygen_bond_angstrom": 1.867, "share_of_its_oxygens_on_Si": 0.36, "share_of_its_oxygens_on_Hf": 0.52}}, "Si_O_Si_bridges": 41, "oxygens_on_one_Si": 14, "O_O_bonds": 0}, "structure_from_the_learned_potentials": {"cell_angstrom": [10.5, 10.5, 29.0], "elements": "Si O O O O O Si Si Si O O Si O O O O Si O Si O O Si Si O O O Si O O Si O O Si Si O Si O Si O O Si Si Si O O O O O Si O O O O O O O O O Si O O O Si O Si O Si O O O Si O Hf Hf Hf O O O O O O O O O O O O Hf Hf Hf O O Hf Hf Hf O Hf Hf O Hf Hf O O O O O Hf O O O Hf Hf O Hf O O O Hf O Hf O O O O O O O O Hf O O O O O O Hf Hf Hf O Hf O O O O Ti Ti O Ti O O O Ge O Ti O O O Ti O O O Ge O O O O Ti O", "tags": "111000101110100101011000000101000111100011001001010100101011011010010101222211222112211111121122212121211122111121112212211112222212212122211122111111111111111111111111", "positions_angstrom": [[8.041, 9.044, 10.562], [8.982, 5.018, 9.854], [4.675, 9.952, 10.082], [1.648, 9.165, 5.65], [3.771, 7.743, 5.272], [7.476, 1.032, 5.913], [1.002, 6.466, 12.336], [8.667, 5.42, 8.326], [7.427, 9.497, 13.541], [0.901, 8.104, 11.919], [6.326, 8.53, 14.223], [5.131, 8.196, 6.059], [9.538, 8.501, 10.195], [7.151, 5.95, 8.206], [3.136, 3.356, 7.215], [3.28, 3.172, 10.856], [9.757, 3.975, 6.303], [7.951, 2.503, 17.927], [4.71, 3.02, 7.187], [10.057, 5.182, 15.738], [1.832, 4.472, 9.243], [0.182, 9.459, 6.266], [2.316, 7.725, 5.968], [6.136, 0.165, 7.935], [9.752, 8.157, 5.928], [8.655, 4.036, 7.492], [6.038, 0.501, 6.375], [2.022, 9.329, 10.04], [9.465, 2.635, 5.498], [1.933, 4.15, 10.831], [4.958, 1.707, 6.249], [1.26, 6.576, 5.549], [10.224, 6.617, 6.113], [3.5, 8.976, 10.656], [1.555, 6.262, 13.882], [4.843, 3.097, 10.336], [0.817, 8.65, 14.572], [5.891, 5.716, 7.217], [1.317, 1.88, 8.516], [0.708, 3.971, 7.02], [6.143, 9.97, 9.384], [5.346, 7.258, 14.64], [0.189, 0.71, 8.675], [9.818, 6.382, 7.685], [5.663, 1.833, 10.977], [0.458, 9.828, 7.842], [9.933, 0.17, 5.55], [8.292, 2.55, 11.659], [9.016, 1.282, 6.266], [0.539, 3.516, 11.342], [6.062, 6.858, 6.043], [0.046, 0.227, 10.246], [9.345, 1.273, 7.887], [4.539, 5.926, 8.108], [3.775, 7.528, 9.972], [2.402, 7.455, 7.578], [8.765, 9.615, 14.43], [9.585, 5.311, 5.375], [0.507, 9.138, 10.61], [6.126, 2.993, 13.09], [4.741, 8.423, 7.63], [3.442, 8.982, 12.258], [10.019, 9.149, 15.397], [5.104, 2.772, 8.731], [6.901, 1.865, 12.035], [5.697, 9.625, 5.552], [1.774, 3.389, 8.086], [7.825, 8.8, 12.14], [5.662, 4.224, 6.617], [5.35, 6.018, 13.525], [3.788, 7.325, 8.385], [6.894, 8.476, 9.528], [4.391, 4.591, 23.288], [7.892, 9.844, 23.307], [6.141, 1.927, 22.192], [7.891, 0.812, 21.914], [2.652, 7.389, 20.038], [9.504, 8.008, 16.399], [6.143, 8.549, 23.676], [4.392, 3.338, 21.704], [7.895, 8.593, 21.721], [4.442, 2.491, 18.047], [0.678, 10.469, 18.684], [6.139, 5.738, 23.721], [6.138, 0.492, 23.728], [4.37, 7.487, 18.101], [2.85, 2.196, 20.123], [2.579, 6.174, 18.247], [2.587, 1.023, 18.585], [4.422, 8.906, 19.605], [6.136, 10.025, 19.806], [4.391, 0.811, 21.906], [9.674, 6.673, 17.824], [0.748, 3.849, 19.697], [4.391, 9.845, 23.303], [0.891, 0.812, 21.907], [0.891, 4.592, 23.294], [7.953, 3.763, 19.583], [4.394, 8.59, 21.72], [6.214, 0.984, 18.32], [7.89, 4.591, 23.292], [6.298, 1.044, 16.244], [2.641, 0.495, 23.724], [5.493, 4.495, 10.924], [8.435, 4.975, 17.753], [2.685, 4.731, 19.713], [2.643, 7.181, 22.201], [9.638, 3.299, 23.667], [9.545, 2.192, 19.988], [0.697, 5.332, 18.268], [4.523, 3.748, 19.627], [1.082, 8.746, 19.602], [9.644, 8.551, 23.677], [7.692, 8.712, 19.588], [1.211, 7.706, 17.904], [4.323, 4.963, 17.777], [7.892, 6.066, 21.908], [9.64, 1.93, 22.196], [7.473, 3.465, 15.29], [9.643, 7.182, 22.202], [2.643, 5.74, 23.722], [8.157, 10.384, 18.416], [9.65, 7.83, 19.72], [9.536, 4.825, 20.105], [4.366, 10.461, 18.156], [2.642, 3.299, 23.659], [0.887, 3.339, 21.71], [9.642, 0.494, 23.728], [2.641, 1.928, 22.19], [7.891, 3.339, 21.707], [7.821, 5.078, 12.491], [9.641, 5.739, 23.722], [0.893, 6.064, 21.908], [6.22, 4.906, 19.357], [0.892, 8.59, 21.72], [9.707, 1.253, 18.052], [0.891, 9.846, 23.303], [6.142, 7.182, 22.2], [6.14, 3.297, 23.661], [1.191, 1.538, 15.207], [6.05, 7.516, 20.08], [6.169, 2.3, 19.988], [4.393, 6.064, 21.903], [2.641, 8.552, 23.674], [5.883, 6.426, 17.928], [8.848, 3.833, 16.367], [10.078, 5.8, 12.234], [9.255, 4.295, 11.475], [2.708, 9.952, 19.955], [3.854, 7.953, 14.761], [9.972, 2.41, 16.264], [6.157, 4.788, 12.543], [2.128, 5.642, 11.482], [2.524, 8.937, 13.891], [2.33, 0.21, 14.222], [1.285, 3.334, 14.349], [2.406, 4.996, 16.252], [3.657, 3.518, 16.599], [10.487, 0.056, 16.119], [6.904, 0.625, 13.243], [7.56, 7.341, 18.109], [1.143, 4.959, 14.986], [7.41, 0.093, 10.339], [0.963, 2.442, 18.333], [2.585, 1.883, 16.516], [4.722, 3.231, 15.274], [6.244, 2.228, 14.934], [5.843, 6.608, 16.079]]}, "structure_after_r2SCAN": {"cell_angstrom": [10.5, 10.5, 29.0], "elements": "Si O O O O O Si Si Si O O Si O O O O Si O Si O O Si Si O O O Si O O Si O O Si Si O Si O Si O O Si Si Si O O O O O Si O O O O O O O O O Si O O O Si O Si O Si O O O Si O Hf Hf Hf O O O O O O O O O O O O Hf Hf Hf O O Hf Hf Hf O Hf Hf O Hf Hf O O O O O Hf O O O Hf Hf O Hf O O O Hf O Hf O O O O O O O O Hf O O O O O O Hf Hf Hf O Hf O O O O Ti Ti O Ti O O O Ge O Ti O O O Ti O O O Ge O O O O Ti O", "tags": "111000101110100101011000000101000111100011001001010100101011011010010101222211222112211111121122212121211122111121112212211112222212212122211122111111111111111111111111", "positions_angstrom": [[8.141, 9.164, 10.46], [9.131, 5.113, 9.84], [4.694, 10.069, 10.066], [1.648, 9.165, 5.65], [3.771, 7.743, 5.272], [7.476, 1.032, 5.913], [1.148, 6.576, 12.263], [8.667, 5.42, 8.326], [7.756, 9.822, 13.433], [0.856, 8.053, 11.618], [6.647, 8.828, 14.049], [5.131, 8.196, 6.059], [9.544, 8.546, 9.915], [7.151, 5.95, 8.206], [3.136, 3.356, 7.215], [3.34, 3.186, 10.877], [9.757, 3.975, 6.303], [8.497, 3.12, 17.756], [4.71, 3.02, 7.187], [10.58, 5.73, 15.687], [1.878, 4.47, 9.241], [0.182, 9.459, 6.266], [2.316, 7.725, 5.968], [6.136, 0.165, 7.935], [9.752, 8.157, 5.928], [8.655, 4.036, 7.492], [6.038, 0.501, 6.375], [2.053, 9.427, 9.914], [9.465, 2.635, 5.498], [2.001, 4.165, 10.827], [4.958, 1.707, 6.249], [1.26, 6.576, 5.549], [10.224, 6.617, 6.113], [3.5, 9.087, 10.569], [1.889, 6.746, 13.735], [4.882, 3.171, 10.32], [1.11, 9.199, 14.268], [5.891, 5.716, 7.217], [1.317, 1.88, 8.516], [0.708, 3.971, 7.02], [6.169, 10.014, 9.389], [5.689, 7.578, 14.519], [0.189, 0.71, 8.675], [9.818, 6.382, 7.685], [5.758, 1.972, 11.007], [0.458, 9.828, 7.842], [9.933, 0.17, 5.55], [8.401, 2.757, 11.582], [9.016, 1.282, 6.266], [0.615, 3.526, 11.336], [6.062, 6.858, 6.043], [0.042, 0.24, 10.241], [9.345, 1.273, 7.887], [4.539, 5.926, 8.108], [3.791, 7.608, 9.966], [2.402, 7.455, 7.578], [9.037, 10.036, 14.379], [9.585, 5.311, 5.375], [0.516, 9.132, 10.422], [6.302, 3.276, 13.039], [4.741, 8.423, 7.63], [3.412, 9.146, 12.179], [10.399, 9.704, 15.22], [5.104, 2.772, 8.731], [7.016, 2.102, 12.005], [5.697, 9.625, 5.552], [1.774, 3.389, 8.086], [8.243, 9.115, 12.069], [5.662, 4.224, 6.617], [5.549, 6.328, 13.418], [3.788, 7.325, 8.385], [6.86, 8.509, 9.652], [4.966, 5.276, 23.15], [8.466, 10.528, 23.168], [6.716, 2.612, 22.053], [8.466, 1.496, 21.776], [3.229, 8.041, 19.895], [10.061, 8.585, 16.317], [6.718, 9.234, 23.537], [4.967, 4.023, 21.565], [8.47, 9.278, 21.583], [4.952, 3.069, 17.939], [1.259, 11.083, 18.457], [6.714, 6.423, 23.582], [6.713, 1.177, 23.589], [4.978, 8.069, 17.967], [3.456, 2.832, 20.0], [3.147, 6.799, 18.112], [3.183, 1.649, 18.454], [4.992, 9.518, 19.46], [6.71, 10.646, 19.685], [4.966, 1.496, 21.768], [10.191, 7.21, 17.687], [1.297, 4.517, 19.563], [4.966, 10.53, 23.165], [1.466, 1.497, 21.769], [1.466, 5.277, 23.155], [8.485, 4.402, 19.415], [4.969, 9.275, 21.581], [6.786, 1.583, 18.218], [8.465, 5.276, 23.153], [6.823, 1.56, 16.164], [3.216, 1.18, 23.586], [5.49, 4.618, 10.857], [8.883, 5.57, 17.553], [3.226, 5.386, 19.619], [3.218, 7.866, 22.062], [10.213, 3.984, 23.528], [10.098, 2.863, 19.84], [1.273, 5.973, 18.134], [5.039, 4.364, 19.492], [1.646, 9.372, 19.418], [10.219, 9.236, 23.538], [8.266, 9.331, 19.445], [1.83, 8.345, 17.737], [4.819, 5.529, 17.67], [8.467, 6.751, 21.77], [10.216, 2.614, 22.057], [8.171, 3.834, 14.963], [10.218, 7.867, 22.063], [3.218, 6.424, 23.583], [8.743, 11.023, 18.322], [10.22, 8.464, 19.573], [10.052, 5.511, 19.878], [4.951, 11.053, 18.033], [3.218, 3.984, 23.521], [1.462, 4.024, 21.571], [10.217, 1.179, 23.59], [3.216, 2.613, 22.051], [8.466, 4.024, 21.568], [7.907, 5.383, 12.26], [10.216, 6.424, 23.583], [1.468, 6.749, 21.769], [6.755, 5.533, 19.21], [1.467, 9.274, 21.581], [10.291, 1.888, 17.943], [1.466, 10.531, 23.164], [6.717, 7.866, 22.061], [6.715, 3.982, 23.522], [1.744, 2.016, 15.048], [6.63, 8.163, 19.977], [6.743, 2.948, 19.847], [4.968, 6.749, 21.764], [3.216, 9.236, 23.535], [6.462, 6.98, 17.772], [9.359, 4.355, 16.216], [10.311, 5.739, 12.49], [9.389, 4.428, 11.475], [3.266, 10.583, 19.798], [4.225, 8.282, 14.755], [10.596, 3.029, 16.21], [6.259, 5.064, 12.387], [2.222, 5.657, 11.448], [2.91, 9.33, 13.908], [2.904, 0.621, 14.219], [1.843, 3.835, 14.243], [2.929, 5.561, 16.112], [4.164, 4.094, 16.494], [10.895, 0.638, 15.864], [7.152, 0.886, 13.152], [8.092, 7.952, 17.965], [1.636, 5.456, 14.886], [7.486, 0.185, 10.194], [1.571, 3.079, 18.26], [3.119, 2.43, 16.368], [5.412, 3.925, 15.316], [6.763, 2.748, 14.872], [6.34, 6.989, 15.925]]}, "run_times": ["melt and quench of 2 cells with the learned potential PET-MAD, 64 runs (168 atoms): 2,078 to 5,121 s each on 4 vCPUs (AMD EPYC, Intel Xeon).", "r²SCAN relaxation, 128 runs (168 atoms): 101 to 669 s each on 16 vCPUs (AMD EPYC, Intel Xeon).", "HSE06 single point, 4 runs (168 atoms): 376 to 597 s each on 16 vCPUs (AMD EPYC)."]}